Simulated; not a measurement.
{"formula": "La3BiS2", "space_group": "P-3m1", "property": "Bader charges", "method": {"name": "r²SCAN+rVV10, with Bader's analysis of the density", "program": "our DFT code", "known_error": "In our tests on over 100 crystals, our DFT code's and VASP's mean charges of an element differed by 0.01 e in the median, and by about 0.3 e at most, in perchlorates, where our DFT code's match a calculation with all the electrons."}, "notes": ["A Bader charge is not an oxidation state: in a salt it's usually smaller, and in an alloy it also counts how the atoms share the space.", "Our own script averages the atoms' charges, and gives any maximum of the density on a bond between two like atoms of a non-metal or metalloid to those atoms.", "Electrons between the atoms, as in an electride, count as an atom's unless the density has a maximum there.", "The values leave out spin–orbit coupling."], "structure": {"cell": {"a": 4.334, "c": 10.56}, "sites": [["La", "1a", 0, 0, 0], ["La", "2d", "1/3", "2/3", 0.3061], ["Bi", "1b", 0, 0, 0.5], ["S", "2d", "1/3", "2/3", 0.8464]], "relaxed_in": "r²SCAN+rVV10", "starting_structure": "a calculated one from the Open Quantum Materials Database"}, "values": {"mean_charges_e": {"La": 1.55, "Bi": -1.53, "S": -1.56}, "mean_basin_volumes_Å3": {"La": 23.6, "Bi": 42.5, "S": 29.2}}, "ground_state": {"method": "r²SCAN+rVV10", "program": "our DFT code", "energy_above_hull_meV_per_atom": 58, "magnetic_order": "none"}, "run_times": {"this_property": ["Our DFT code, r²SCAN+rVV10 single point with Bader charges (6 atoms, 576 k-points): 19 s on 4 vCPUs (AMD EPYC)."]}}